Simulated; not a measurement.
{"formula": "SrCaLaBiO6", "space_group": "P-4n2", "property": "refractive index and optical absorption", "method": {"name": "r²SCAN by independent particles, moved to HSE06's gap, without excitons, local fields, phonons or spin–orbit coupling", "program": "dft", "known_error": "In our tests on 54 crystals with direct gaps over 1.2 eV, it missed the refractive index measured below the gap by 3% on average, while Abbe numbers were about a quarter too high, and absorption near the edge was often only half the measured."}, "notes": ["If p, d or f levels of Bi form a band edge, spin–orbit coupling mixes them, which can brighten a weak or forbidden transition, though not one that parity forbids, and can shrink the spread between polarisations. r²SCAN misplaces the f levels of La, so the transitions from or to them are unreliable.", "The remaining notes are on the crystal's structure and ground state.", "The gap in r²SCAN is typically 20 to 30% too narrow, by our tests."], "values": {"refractive_index_at_long_wavelengths": 1.99, "electronic_permittivity": 3.98, "refractive_index_at_589_nm": 2.04, "refractive_index_at_589_nm_by_polarisation": {"across c": 2.02, "along c": 2.08}, "birefringence_at_long_wavelengths": 0.059, "birefringence_at_589_nm": 0.061, "abbe_number": 28, "onset_of_direct_absorption_at_1_per_μm_eV": 4.16, "onset_above_band_gap_eV": 0.09, "onset_of_direct_absorption_at_10_per_μm_eV": 4.63, "direct_absorption_at_589_nm_per_μm": 0, "efficiency_of_an_ideal_solar_cell_0.5_μm_thick_by_direct_absorption_percent": 0.0}, "structure": {"cell": {"a": 5.896, "c": 8.542}, "sites": [["Sr", "2c", 0, 0.5, 0.25], ["Ca", "2a", 0, 0, 0], ["La", "2d", 0, 0.5, 0.75], ["Bi", "2b", 0, 0, 0.5], ["O", "4e", 0, 0, 0.2578], ["O", "8i", 0.1598, 0.3159, 0.5117]], "relaxed_in": "r²SCAN", "starting_structure": "a calculated one from the Alexandria database"}, "ground_state": {"method": "r²SCAN", "program": "dft", "energy_above_hull_meV_per_atom": 88, "magnetic_order": "none"}, "notes_on_the_results": {"notes": ["Every transition is moved up by 1.02 eV, which makes the least direct gap 4.07 eV, as in HSE06. That is also its band gap.", "The transition across r²SCAN's least direct gap, at Γ, is weak: its Kane energy 2|p|²/m is 0.84 eV, as a mean over polarisations (1.3 across c and 0.00 along c). That is summed over the 2 transitions within about 0.03 eV of the lowest. The first transition at that point whose mean Kane energy is 1 eV or more lies 0.29 eV higher.", "Some polarisation reaches 1 per μm at 4.12 eV, and at 4.47 eV all of them do, a spread of 0.35 eV. By axis, it is first reached at 4.12 eV across c and 4.47 eV along c.", "Up to 11 eV, the mean ε₂, smoothed by 0.1 eV, has peaks of 2.4 at 5.1 eV and 7.9 at 8.1 eV.", "The onsets share the error of HSE06's gap. In our tests on crystals other than halides to which it gave 4 to 6 eV, HSE06 missed 14 measured band gaps by 0.4 eV on average, nearly always too narrow, and 28 edges of absorption by as much, either way.", "The remaining notes are on the crystal's structure and ground state.", "The crystal lies 88 meV per atom above another structure of this formula, one from the Materials Project in space group Pc."]}, "run_times": {"this_property": ["HSE06 single point with band energies (20 atoms, 32 k-points, bands at 1 k-point): 19 s on 16 vCPUs (AMD EPYC).", "r²SCAN single point with independent-particle optics (20 atoms, 64 k-points, 189 bands, k·p interpolation between the k-points): 3.9 min on 4 vCPUs (Intel Xeon).", "r²SCAN single point with independent-particle optics (20 atoms, 64 k-points, 1 k-point for the optics, 77 empty bands): 53 s on 4 vCPUs (Intel Xeon).", "Together these used 24 vCPU-minutes."]}}